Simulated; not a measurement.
{"formula": "C2H9N9O", "space_group": "P-1", "property": "electric field gradients and quadrupole couplings", "method": {"name": "r²SCAN+rVV10", "program": "dft", "known_error": "In our tests on 74 crystals, 83 quadrupole couplings of various elements lay typically 10% from the measured ones, and within 25% four times in five, though small ones can be far off."}, "notes": ["The gradients are for atoms at rest. Vzz is the tensor's principal value of largest size. A coupling is the size of eQVzz/h, for the isotope's tabulated quadrupole moment Q (Stone, IAEA, INDC(NDS)-0833, 2021). A site's number counts its element's sites in the structure's order.", "Our tests had no ²H, and no ¹⁴N in a molecule. Where water or a CH₃, NH₃ or NH₄ group turns, a measured coupling is an average, and can be far smaller.", "The remaining notes are on the crystal's structure and ground state.", "In a crystal of molecules, the gap in r²SCAN+rVV10 was typically 35 to 45% narrower than by G₀W₀ in our tests."], "caution": "Some of these results are doubtful; see the notes after them.", "structure": {"cell": {"a": 6.58, "b": 6.541, "c": 9.128, "alpha": 72.51, "beta": 71.17, "gamma": 68.64}, "sites": [["C", "2i", 0.2178, 0.1406, 0.1415], ["C", "2i", 0.2666, 0.5016, 0.4657], ["H", "2i", 0.1059, 0.0912, 0.6597], ["H", "2i", 0.1405, 0.4175, 0.7045], ["H", "2i", 0.1707, 0.7592, 0.5747], ["H", "2i", 0.2987, 0.8156, 0.3684], ["H", "2i", 0.2877, 0.6107, 0.1273], ["H", "2i", 0.3453, 0.2725, 0.3311], ["H", "2i", 0.3719, 0.0407, 0.6563], ["H", "2i", 0.3794, 0.0759, 0.9055], ["H", "2i", 0.4405, 0.5012, 0.8717], ["O", "2i", 0.3776, 0.0645, 0.2106], ["N", "2i", 0.0031, 0.7658, 0.7976], ["N", "2i", 0.0338, 0.238, 0.9555], ["N", "2i", 0.1068, 0.7086, 0.9161], ["N", "2i", 0.205, 0.3621, 0.6013], ["N", "2i", 0.2396, 0.7115, 0.4683], ["N", "2i", 0.237, 0.1433, 0.988], ["N", "2i", 0.2472, 0.1371, 0.6], ["N", "2i", 0.3538, 0.425, 0.3322], ["N", "2i", 0.4038, 0.5762, 0.1896]], "relaxed_in": "r²SCAN+rVV10", "starting_structure": "a calculated one from the Materials Cloud three-dimensional crystals database, as copied in the data set Massive Atomic Diversity"}, "values": {"sites": {"C1": {"Vzz_1e21_V_per_m2": -1.58, "asymmetry": 0.98}, "C2": {"Vzz_1e21_V_per_m2": 2.48, "asymmetry": 0.12}, "H1": {"Vzz_1e21_V_per_m2": 3.53, "asymmetry": 0.18, "isotope": "2H", "quadrupole_coupling_size_MHz": 0.244, "highest_NQR_line_MHz": 0.194}, "H2": {"Vzz_1e21_V_per_m2": 3.33, "asymmetry": 0.21, "isotope": "2H", "quadrupole_coupling_size_MHz": 0.23, "highest_NQR_line_MHz": 0.185}, "H3": {"Vzz_1e21_V_per_m2": 3.06, "asymmetry": 0.2, "isotope": "2H", "quadrupole_coupling_size_MHz": 0.211, "highest_NQR_line_MHz": 0.169}, "H4": {"Vzz_1e21_V_per_m2": 3.18, "asymmetry": 0.14, "isotope": "2H", "quadrupole_coupling_size_MHz": 0.22, "highest_NQR_line_MHz": 0.172}, "H5": {"Vzz_1e21_V_per_m2": 3.48, "asymmetry": 0.18, "isotope": "2H", "quadrupole_coupling_size_MHz": 0.24, "highest_NQR_line_MHz": 0.191}, "H6": {"Vzz_1e21_V_per_m2": 3.03, "asymmetry": 0.17, "isotope": "2H", "quadrupole_coupling_size_MHz": 0.209, "highest_NQR_line_MHz": 0.166}, "H7": {"Vzz_1e21_V_per_m2": 3.45, "asymmetry": 0.18, "isotope": "2H", "quadrupole_coupling_size_MHz": 0.238, "highest_NQR_line_MHz": 0.19}, "H8": {"Vzz_1e21_V_per_m2": 2.37, "asymmetry": 0.25, "isotope": "2H", "quadrupole_coupling_size_MHz": 0.164, "highest_NQR_line_MHz": 0.133}, "H9": {"Vzz_1e21_V_per_m2": 3.19, "asymmetry": 0.2, "isotope": "2H", "quadrupole_coupling_size_MHz": 0.221, "highest_NQR_line_MHz": 0.176}, "O": {"Vzz_1e21_V_per_m2": 13.5, "asymmetry": 0.54, "isotope": "17O", "quadrupole_coupling_size_MHz": 8.37, "highest_NQR_line_MHz": 2.39}, "N1": {"Vzz_1e21_V_per_m2": 6.93, "asymmetry": 0.86, "Vzz_axis": "at 25° to its shortest bond (to N)", "isotope": "14N", "quadrupole_coupling_size_MHz": 3.42, "highest_NQR_line_MHz": 3.3}, "N2": {"Vzz_1e21_V_per_m2": -8.03, "asymmetry": 0.86, "Vzz_axis": "at 46° to its shortest bond (to N)", "isotope": "14N", "quadrupole_coupling_size_MHz": 3.97, "highest_NQR_line_MHz": 3.83}, "N3": {"Vzz_1e21_V_per_m2": -8.75, "asymmetry": 0.49, "Vzz_axis": "at 54° to its shortest bond (to N)", "isotope": "14N", "quadrupole_coupling_size_MHz": 4.33, "highest_NQR_line_MHz": 3.78}, "N4": {"Vzz_1e21_V_per_m2": -12.1, "asymmetry": 0.42, "Vzz_axis": "at 89° to the line to its nearest atom, an H", "isotope": "14N", "quadrupole_coupling_size_MHz": 5.96, "highest_NQR_line_MHz": 5.1}, "N5": {"Vzz_1e21_V_per_m2": -7.53, "asymmetry": 0.47, "Vzz_axis": "at 88° to the line to its nearest atom, an H", "isotope": "14N", "quadrupole_coupling_size_MHz": 3.72, "highest_NQR_line_MHz": 3.23}, "N6": {"Vzz_1e21_V_per_m2": -6.0, "asymmetry": 0.9, "Vzz_axis": "at 89° to the line to its nearest atom, an H", "isotope": "14N", "quadrupole_coupling_size_MHz": 2.97, "highest_NQR_line_MHz": 2.89}, "N7": {"Vzz_1e21_V_per_m2": -12.3, "asymmetry": 0.78, "Vzz_axis": "at 65° to the line to its nearest atom, an H", "isotope": "14N", "quadrupole_coupling_size_MHz": 6.06, "highest_NQR_line_MHz": 5.72}, "N8": {"Vzz_1e21_V_per_m2": -10.7, "asymmetry": 0.57, "Vzz_axis": "at 85° to the line to its nearest atom, an H", "isotope": "14N", "quadrupole_coupling_size_MHz": 5.31, "highest_NQR_line_MHz": 4.73}, "N9": {"Vzz_1e21_V_per_m2": -12.1, "asymmetry": 0.81, "Vzz_axis": "at 64° to the line to its nearest atom, an H", "isotope": "14N", "quadrupole_coupling_size_MHz": 6.0, "highest_NQR_line_MHz": 5.72}}}, "ground_state": {"method": "r²SCAN+rVV10", "program": "dft", "energy_above_hull_meV_per_atom": 208, "magnetic_order": "none"}, "notes_on_the_results": {"notes": ["By Löwdin's projections, N4's p orbital along the axis of Vzz holds 1.69 electrons, and the two across it 1.16 each on average; N7's p orbital along the axis of Vzz holds 1.79 electrons, and the two across it 1.17 each on average; N9's p orbital along the axis of Vzz holds 1.80 electrons, and the two across it 1.17 each on average. These counts move charge from anions to cations, so they compare only between sites with like neighbours, and to about 0.03 electron. In our tests such counts followed large changes of a gradient, but not always those of about 10%.", "Where the asymmetry is near 1, Vzz's sign and axis say little."]}, "run_times": {"this_property": ["r²SCAN+rVV10 single point with electric field gradients (42 atoms, 120 k-points): 10 s on 16 vCPUs (AMD EPYC).", "r²SCAN+rVV10 single point (42 atoms, 120 k-points): 30 s on 16 vCPUs (Intel Xeon).", "Together these used 11 vCPU-minutes."]}}